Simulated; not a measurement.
{"formula": "CoSi", "space_group": "P2_13", "property": "relaxed structure and ground state", "method": {"name": "revPBE", "program": "dft", "in_general": "The crystal is relaxed with density functional theory in a plane-wave PAW code, using revPBE, a GGA functional, with spin. DFT starts from a learned potential's guess (PET-MAD or PET-OMat) where that lies near the starting structure, and from the starting structure too where the guess goes far. A few collinear magnetic orders are tried wherever a moment survives, and the relaxation keeps the starting symmetry unless such an order lowers it. All this is at 0 K, for perfectly ordered crystals, without zero-point energy, spin–orbit coupling, a Hubbard U or long-range dispersion forces."}, "values": {"volume_Å3_per_atom": 11.02, "density_g_per_cm3": 6.56, "formation_energy_eV_per_atom": -0.565, "band_gap_eV": 0.0, "magnetic_order": "none"}, "structure": {"cell": {"a": 4.451}, "sites": [["Co", "4a", 0.1051, 0.1051, 0.1051], ["Si", "4a", 0.4068, 0.4068, 0.4068]], "relaxed_in": "revPBE", "starting_structure": "a measured one from the Crystallography Open Database", "before_relaxation": {"space_group": "P2_13", "cell": {"a": 4.438}, "sites": [["Co", "4a", 0.11, 0.11, 0.11], ["Si", "4a", 0.407, 0.407, 0.407]]}}, "measured": ["Measured at an unlisted temperature: a = 4.438 Å (Boren, Arkiv foer Kemi, Mineralogi och Geologi, A 11, 1, 1933; COD 1010036). Cells that old were often given in kX units, and so may be 0.2% too short. The relaxed volume is 0.9% larger. In the measured cell, the relaxed fractional coordinates put every atom within 0.04 Å of its measured place."], "notes_on_the_results": {"notes": ["Relaxed CoSi: space group P2_13, 8 atoms in the primitive cell, 11.02 Å³ per atom, 6.56 g/cm³", "Neighbours: Co has 7 Si (1 at 2.33, 3 at 2.35 and 3 at 2.44 Å) and 6 Co at 2.74 Å. Si has 7 Co (1 at 2.33, 3 at 2.35 and 3 at 2.44 Å) and 6 Si at 2.75 Å.", "Formation energy: −0.565 eV per atom, from ferromagnetic hcp Co (space group P6_3/mmc) and Si (space group Fd-3m).", "Magnetism: no moments. No lower state came from starting with parallel or opposed spins.", "Band gap (revPBE): none, as the valence and conduction bands overlap, by at least 0.21 eV. The density of states at the Fermi level, averaged over about 0.1 eV, is 0.18 per eV per atom."]}, "run_times": {"this_calculation": ["The learned potential PET-OMat, first guess at the structure, which DFT may not use (8 atoms): 12 s on 4 vCPUs (AMD EPYC).", "revPBE single point, 7 runs: from 3 s (8 atoms, 432 k-points, light settings) to 13 s (16 atoms, 6×6×6 k-mesh, spin-polarised, light settings) on 4 vCPUs (AMD EPYC), summing to 46 s.", "revPBE single point, 3 runs (16 atoms, 216 k-points, spin-polarised, light settings): 7 to 20 s each on 16 vCPUs, summing to 36 s.", "revPBE relaxation (8 atoms, 432 k-points, 6 steps): 7 s on 4 vCPUs (AMD EPYC).", "revPBE single point with band energies, 3 runs (8 atoms, 500 k-points): from 4 s (bands at 9 k-points) to 12 s (bands at 425 k-points) on 4 vCPUs (AMD EPYC), summing to 23 s.", "Together these used 15 vCPU-minutes."]}}